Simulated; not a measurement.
{"formula": "Sc6Pt2Ga", "space_group": "Immm", "property": "relaxed structure and formation energy", "method": {"name": "r²SCAN", "program": "dft", "known_error": "On alloys and other crystals with few anions or none in our tests, it missed measured formation enthalpies by 0.05 eV per atom and volumes by 1.5% on average. Its competing phases and elements may have used any of our builds. Put on one zero, their energies agreed within 0.13 meV per atom in nine of ten, but about one magnetic run in fifty ended in another state."}, "notes": ["The values with spin–orbit coupling rest on a further run, with no atom moved. All the others leave it out.", "The hull is built from a list of measured and predicted phases of these elements, in the same method. Most of those were relaxed by a learned potential and then loosely by DFT, which in a few left the potential's cell as it was.", "In our tests the cohesive energies of 22 transition metals missed by 0.4 eV per atom on average, and a compound carries its elements' errors in proportion.", "The states at the Fermi level are averaged over about 0.1 eV.", "A label such as Sc1 counts that element's sites, in the structure's order.", "The formation energy is relative to hcp Sc (ferromagnetic in r²SCAN, unlike the real metal; the moments lower that metal by about 40 meV per Sc atom), fcc Pt and α-Ga.", "Our list of phases has no other structure of this formula, so none was compared."], "structure": {"cell": {"a": 8.869, "b": 8.876, "c": 9.599}, "sites": [["Sc", "8l", 0, 0.3002, 0.2379], ["Sc", "8m", 0.2098, 0, 0.1687], ["Sc", "8n", 0.284, 0.3182, 0], ["Pt", "4g", 0, 0.1601, 0], ["Pt", "4i", 0, 0, 0.3586], ["Ga", "2b", 0, 0.5, 0.5], ["Ga", "2d", 0.5, 0, 0.5]], "relaxed_in": "r²SCAN", "before_relaxation": {"source": "a guess, made by putting other elements into a known structure and scaling its cell", "space_group": "Immm", "cell": {"a": 8.843, "b": 9.059, "c": 9.435}, "sites": [["Sc", "8l", 0, 0.2861, 0.2335], ["Sc", "8m", 0.2013, 0, 0.1757], ["Sc", "8n", 0.2928, 0.3127, 0], ["Pt", "4g", 0, 0.143, 0], ["Pt", "4i", 0, 0, 0.3704], ["Ga", "2b", 0, 0.5, 0.5], ["Ga", "2d", 0.5, 0, 0.5]]}}, "values": {"formation_energy_eV_per_atom": -0.809, "energy_above_hull_meV_per_atom": 70, "cohesive_energy_eV_per_atom": 5.07, "band_gap_eV": 0.0, "states_at_fermi_level_per_eV_per_atom": 0.78, "unenhanced_sommerfeld_coefficient_mJ_per_K2_per_mol_of_atoms": 1.84, "density_g_per_cm3": 6.41, "volume_Å3_per_atom": 20.99, "magnetic_order": "none", "formation_energy_with_spin_orbit_eV_per_atom": -0.811, "band_gap_with_spin_orbit_eV": 0.0, "states_at_fermi_level_with_spin_orbit_per_eV_per_atom": 0.71, "dimensions_of_bonding": 3, "is_polar": false, "nearest_neighbours_Å": {"Sc–Pt": 2.6, "Sc–Ga": 2.89}, "neighbours": {"Sc1": "2 Pt at 2.60 and 2.91 Å, 2 Ga at 2.89 and 3.08 Å and 9 Sc at 3.25 to 3.55 Å", "Sc2": "3 Pt (1 at 2.60 and 2 at 2.85 Å), 1 Ga at 3.04 Å and 9 Sc at 3.24 to 3.57 Å", "Sc3": "3 Pt (2 at 2.85 and 1 at 2.88 Å), 2 Ga at 2.99 and 3.41 Å and 9 Sc at 3.23 to 3.57 Å", "Pt1": "8 Sc (2 at 2.60, 4 at 2.85 and 2 at 2.88 Å), 1 Pt at 2.84 Å and 1 Ga at 3.02 Å", "Pt2": "8 Sc (2 at 2.60, 4 at 2.85 and 2 at 2.91 Å) and 1 Pt at 2.72 Å", "Ga1": "12 Sc (4 at 3.04, 4 at 3.08 and 4 at 3.41 Å) [icosahedron]", "Ga2": "8 Sc (4 at 2.89 and 4 at 2.99 Å) and 2 Pt at 3.02 Å"}, "lowest_mixture_of_other_formulas": [{"formula": "Sc2Pt", "space_group": "Pnma", "share_of_atoms": 0.667, "formation_energy_eV_per_atom": -1.047, "structure_is_from": "the Materials Project"}, {"formula": "Sc2Ga", "space_group": "P6_3/mmc", "share_of_atoms": 0.333, "formation_energy_eV_per_atom": -0.543, "structure_is_by_analogy": true}], "energy_above_that_mixture_meV_per_atom": 70}, "notes_on_the_results": {"notes": ["DFT reaches this structure both by itself and after a learned potential has taken the relaxation's first steps. No distortion of lower symmetry was looked for, except any that an order of spins or orbitals brings, so the crystal may be unstable against one.", "No lower state came from starting with parallel or opposed spins."]}, "run_times": {"relaxation_and_ground_state": ["The learned potential PET-MAD, first guess at the structure, which DFT may not use (18 atoms): 13 s on 4 vCPUs (AMD EPYC).", "r²SCAN single point, 3 runs (18 atoms): from 20 s (96 k-points, light settings) to 62 s (3×3×3 k-mesh, spin-polarised) on 4 vCPUs (Intel Xeon), summing to 1.9 min.", "r²SCAN single point, 10 runs: from 10 s (18 atoms, 96 k-points, spin-polarised, light settings) to 2.6 min (36 atoms, 48 k-points, spin-polarised, light settings) on 16 vCPUs, summing to 6.2 min.", "r²SCAN relaxation, 2 runs (18 atoms, 5 steps): 11 s (45 k-points) and 17 s (108 k-points) on 16 vCPUs (Intel Xeon).", "r²SCAN single point with band energies (18 atoms, 5×5×5 k-mesh, bands at 102 k-points): 13 s on 16 vCPUs (AMD EPYC).", "r²SCAN single point with density of states (18 atoms, 4×4×4 k-mesh, 8×8×8 k-mesh for the density of states): 16 s on 16 vCPUs (Intel Xeon).", "r²SCAN+SOC single point with density of states (18 atoms, 4×4×4 k-mesh, 8×8×8 k-mesh for the density of states): 40 s on 16 vCPUs (AMD EPYC).", "Together these used 2.2 vCPU-hours."]}}